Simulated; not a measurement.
{"formula": "CdSiP2", "space_group": "I-42d", "property": "self-trapping of a carrier as a small polaron", "of": {"carrier": "electron"}, "method": {"name": "r²SCAN supercell at one k-point, searched from several distortions in PBEsol, with the carrier's self-interaction avoided by taking its energy from an orbital of the distorted, neutral cell and its forces from a run with a twentieth of it", "program": "VASP 6.6.1, with our DFT code for the permittivities", "known_error": "In 34 cases in oxides and halides, of which only three were free holes, it agreed with measurement on whether a carrier traps itself."}, "notes": ["A starting distortion around a single atom was calculated for Si and Cd, and for no other element.", "The remaining notes are on the crystal's structure and ground state.", "The gap in r²SCAN is typically 20 to 30% too narrow, by our tests."], "values": {"trapping_energy_eV": 0.0}, "structure": {"cell": {"a": 5.694, "c": 10.482}, "sites": [["Cd", "4a", 0, 0, 0], ["Si", "4b", 0, 0, 0.5], ["P", "8d", 0.2962, 0.25, 0.125]], "relaxed_in": "r²SCAN", "starting_structure": "a calculated one from the Open Quantum Materials Database"}, "ground_state": {"method": "r²SCAN", "program": "our DFT code", "energy_above_hull_meV_per_atom": 0, "magnetic_order": "none"}, "notes_on_the_results": {"notes": ["The supercell has 48 atoms, and its images lie 10.4 Å apart. In that cell, at one mean-value k-point, away from Γ, VASP relaxed three starting distortions with PBEsol, in which none bound the electron, and then the likeliest of them with r²SCAN. In r²SCAN, at that k-point, the undistorted cell's lowest empty orbital is 46% on Cd, 29% on P and 25% on Si, counting only what lies within spheres about the atoms, which would miss much of it if it is s-like.", "No self-trapped electron was found. From the likeliest starting structure it spread too far to count as localised in both functionals, even when the forces that it exerts on the atoms were artificially increased. So the trapping energy is given as 0. A large polaron, wider than the cell, isn't ruled out."]}, "run_times": {"this_property": ["Our DFT code, r²SCAN single point (8 atoms, 75 k-points): 7 s on 4 vCPUs (AMD EPYC).", "Our DFT code, r²SCAN DFPT Γ-point phonons, permittivity and Born charges with their ground state (8 atoms, 5×5×5 k-mesh, further k-points of its own for the field's response): 20 s on 16 vCPUs (AMD EPYC)."]}}